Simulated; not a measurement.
{"formula": "KLiGaI3", "space_group": "P2_1/m", "property": "electric field gradients and quadrupole couplings", "method": {"name": "r²SCAN+rVV10", "program": "dft", "known_error": "In our tests on 74 crystals, 83 quadrupole couplings of various elements lay typically 10% from the measured ones, and within 25% four times in five, though small ones can be far off."}, "notes": ["The gradients are for atoms at rest. Vzz is the tensor's principal value of largest size. A coupling is the size of eQVzz/h, for the isotope's tabulated quadrupole moment Q (Stone, IAEA, INDC(NDS)-0833, 2021). A site's number counts its element's sites in the structure's order.", "Spin–orbit coupling is left out, which can move the gradients at and beside I. In our tests it moved some heavy elements' by next to nothing, and Bi's in Bi₂Se₃ by over half.", "The remaining notes are on the crystal's structure and ground state.", "The gap of a halide in r²SCAN+rVV10 is typically 25 to 35% too narrow, by our tests."], "structure": {"cell": {"a": 9.697, "b": 4.625, "c": 10.358, "beta": 103.55}, "sites": [["K", "2e", 0.1839, 0.25, 0.2232], ["Li", "2e", 0.0976, 0.25, 0.6079], ["Ga", "2e", 0.6563, 0.25, 0.1349], ["I", "2e", 0.1005, 0.25, 0.869], ["I", "2e", 0.5661, 0.25, 0.83], ["I", "2e", 0.804, 0.25, 0.4908]], "relaxed_in": "r²SCAN+rVV10", "starting_structure": "a calculated one from the Alexandria database"}, "values": {"sites": {"K": {"Vzz_1e21_V_per_m2": 0.63, "asymmetry": 0.14, "isotope": "39K", "quadrupole_coupling_size_MHz": 0.921, "highest_NQR_line_MHz": 0.462}, "Li": {"Vzz_1e21_V_per_m2": -0.037, "asymmetry": 0.7, "isotope": "7Li", "quadrupole_coupling_size_MHz": 0.036, "highest_NQR_line_MHz": 0.019}, "Ga": {"Vzz_1e21_V_per_m2": -0.98, "asymmetry": 0.12, "isotope": "69Ga", "quadrupole_coupling_size_MHz": 4.07, "highest_NQR_line_MHz": 2.04}, "I1": {"Vzz_1e21_V_per_m2": 2.18, "asymmetry": 0.44, "Vzz_axis": "at 48° to its shortest bond (to Li)", "isotope": "127I", "quadrupole_coupling_size_MHz": 36.3, "highest_NQR_line_MHz": 10.5}, "I2": {"Vzz_1e21_V_per_m2": 6.26, "asymmetry": 0.01, "Vzz_axis": "at 31° to its shortest bond (to Ga)", "isotope": "127I", "quadrupole_coupling_size_MHz": 104, "highest_NQR_line_MHz": 31.2}, "I3": {"Vzz_1e21_V_per_m2": 5.95, "asymmetry": 0.27, "Vzz_axis": "along b", "isotope": "127I", "quadrupole_coupling_size_MHz": 99.0, "highest_NQR_line_MHz": 29.3}}}, "ground_state": {"method": "r²SCAN+rVV10", "program": "dft", "energy_above_hull_meV_per_atom": 90, "magnetic_order": "none"}, "notes_on_the_results": {"notes": ["By Löwdin's projections, I1's p orbital along the axis of Vzz holds 1.83 electrons, and the two across it 1.85 each on average; I2's p orbital along the axis of Vzz holds 1.76 electrons, and the two across it 1.80 each on average; I3's p orbital along the axis of Vzz holds 1.87 electrons, and the two across it 1.88 each on average. These counts move charge from anions to cations, so they compare only between sites with like neighbours, and to about 0.03 electron. In our tests an imbalance of under 0.2 electron followed the gradient poorly."]}, "run_times": {"this_property": ["r²SCAN+rVV10 single point with electric field gradients (12 atoms, 80 k-points): 18 s on 16 vCPUs (Intel Xeon).", "r²SCAN+rVV10 single point (12 atoms, 80 k-points): 24 s on 16 vCPUs (Intel Xeon).", "Together these used 11 vCPU-minutes."]}}